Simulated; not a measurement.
{"material": "amorphous Co₇₅B₁₄Fe₁₁", "nominal_atomic_percent": {"B": 14.0, "Co": 75.0, "Fe": 11.0}, "how_its_cells_were_made": "The learned potential PET-OMat-S 1.0 cooled 4 melts of about 100 atoms (starting temperature 2700 to 2800 K) at 74 to 78 K/ps, with its pressure corrected to DFT's, to 45% of their starting temperature, and then to 300 K in a few ps. VASP, in r²SCAN at one k-point, with collinear spin from a ferromagnetic start, then relaxed each glass's atoms and volume at 0 K. So fast a quench leaves more disorder than a real glass has, and the composition may really crystallise or unmix.", "cell": "Number 1 of 4. One cell's values scatter about the glass's.", "atoms_in_the_cell": {"B": 14, "Co": 74, "Fe": 11}, "structure": {"method": "A learned potential's quench, relaxed in r²SCAN by VASP.", "cubic_cell_side_angstrom": 10.054, "positions_angstrom": {"B": [[4.77, 0.59, 7.45], [5.93, 8.19, 1.95], [7.15, 3.85, 4.22], [4.96, 9.6, 4.54], [4.21, 5.75, 5.57], [2.1, 9.35, 2.56], [9.52, 3.39, 9.5], [1.89, 6.13, 0.42], [6.85, 6.75, 2.73], [9.88, 8.27, 5.81], [5.61, 6.81, 8.61], [0.92, 5.71, 4.34], [2.44, 3.11, 1.2], [5.48, 3.15, 4.45]], "Co": [[8.68, 0.62, 1.68], [1.12, 4.05, 5.61], [2.35, 1.42, 2.34], [6.56, 9.81, 5.95], [0.43, 2.48, 7.74], [3.78, 7.46, 7.85], [4.71, 6.59, 2.33], [6.67, 1.3, 7.77], [3.85, 7.55, 4.68], [7.22, 2.0, 5.1], [8.47, 9.45, 7.7], [3.27, 9.89, 0.84], [9.03, 1.26, 9.27], [4.58, 2.7, 7.75], [9.53, 4.38, 1.49], [3.98, 6.2, 9.91], [9.35, 8.76, 9.96], [9.91, 4.82, 7.94], [5.66, 6.92, 6.38], [8.62, 2.52, 3.06], [8.64, 3.88, 6.02], [3.7, 3.88, 9.59], [1.32, 4.16, 9.9], [9.93, 2.24, 4.89], [9.83, 6.19, 5.9], [7.68, 7.39, 8.97], [2.63, 7.52, 1.76], [6.15, 4.07, 6.34], [4.84, 8.37, 0.12], [2.42, 1.81, 9.5], [4.23, 5.2, 7.51], [10.05, 6.37, 9.89], [5.93, 8.82, 8.03], [6.4, 6.53, 0.64], [7.96, 2.74, 0.77], [7.89, 3.26, 8.16], [5.37, 4.38, 1.22], [4.84, 0.73, 9.38], [2.27, 6.05, 6.09], [0.77, 0.01, 8.31], [9.95, 7.57, 7.84], [1.82, 8.06, 9.58], [3.81, 3.43, 3.09], [2.35, 3.75, 7.6], [4.28, 2.14, 1.12], [5.98, 4.77, 8.87], [6.07, 2.59, 9.75], [3.12, 9.63, 8.45], [4.18, 9.19, 6.33], [4.49, 1.24, 3.36], [8.09, 4.99, 9.81], [6.27, 7.98, 4.17], [7.77, 5.7, 7.42], [7.88, 7.81, 6.23], [0.87, 6.05, 2.34], [0.99, 0.09, 0.68], [1.85, 8.36, 6.71], [8.65, 6.6, 1.57], [3.76, 3.76, 5.53], [2.96, 5.01, 1.6], [2.26, 2.08, 4.67], [8.77, 1.38, 6.7], [6.27, 2.58, 2.58], [8.67, 9.67, 4.71], [7.81, 8.66, 2.13], [5.8, 0.33, 1.47], [6.7, 0.28, 3.58], [2.88, 5.56, 3.85], [0.68, 0.22, 5.88], [0.28, 8.37, 2.04], [9.28, 4.71, 3.87], [4.27, 8.96, 2.76], [7.31, 4.82, 2.4], [5.38, 5.18, 4.07]], "Fe": [[1.38, 7.85, 4.26], [2.62, 1.33, 6.95], [7.2, 9.87, 9.78], [2.76, 9.88, 4.55], [1.94, 6.0, 8.38], [1.28, 3.68, 3.05], [8.99, 7.35, 3.88], [0.38, 2.25, 1.07], [7.45, 5.85, 4.97], [4.84, 1.51, 5.6], [0.45, 0.51, 3.32]]}}, "density": {"method": "The volume that VASP's r²SCAN gave after the learned potential's quench.", "known_error": "Against 31 measured amorphous metals it was 3% high on average, and its root-mean-square error in a change was 9%.", "g_per_cm3": 8.38}}